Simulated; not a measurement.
{"formula": "Cs3Ca2HgF9", "space_group": "P-3m1", "property": "relaxed structure and formation energy", "method": {"name": "r²SCAN", "program": "dft", "known_error": "On oxides and halides in our tests, it missed measured formation enthalpies by 0.07 eV per atom and volumes by 1% on average. Its competing phases and elements may have used any of our builds. Put on one zero, their energies agreed within 0.13 meV per atom in nine of ten, but about one magnetic run in fifty ended in another state."}, "notes": ["A learned potential took the relaxation's first steps, and DFT finished it. No distortion of lower symmetry was looked for, except any that an order of spins or orbitals brings, so the crystal may be unstable against one.", "The values with spin–orbit coupling rest on a further run, with no atom moved. All the others leave it out.", "The hull is built from a list of measured and predicted phases of these elements, in the same method. Most of those were relaxed by a learned potential and then loosely by DFT, which in a few left the potential's cell as it was.", "A label such as Cs1 counts that element's sites, in the structure's order.", "The formation energy is relative to bcc Cs, fcc Ca, solid Hg and F₂ molecules.", "Our list of phases has no other structure of this formula, so none was compared.", "The gap of a halide in r²SCAN is typically 25 to 35% too narrow, by our tests.", "With spin–orbit coupling a gap in r²SCAN is usually too narrow, so it needn't be nearer the real one than the gap without."], "values": {"formation_energy_eV_per_atom": -3.227, "energy_above_hull_meV_per_atom": 1, "cohesive_energy_eV_per_atom": 4.2, "band_gap_eV": 4.41, "gap_is_direct": false, "least_direct_gap_eV": 4.47, "density_g_per_cm3": 5.03, "volume_Å3_per_atom": 18.7, "magnetic_order": "none", "formation_energy_with_spin_orbit_eV_per_atom": -3.223, "band_gap_with_spin_orbit_eV": 4.3, "least_direct_gap_with_spin_orbit_eV": 4.35, "dimensions_of_bonding": 3, "is_polar": false, "nearest_neighbours_Å": {"Ca–F": 2.25, "Hg–F": 2.31, "Cs–F": 3.19}, "neighbours": {"Cs1": "12 F (6 at 3.20 and 6 at 3.21 Å) [CsF₁₂ cuboctahedron]", "Cs2": "12 F (3 at 3.19, 6 at 3.21 and 3 at 3.25 Å) [CsF₁₂ cuboctahedron]", "Ca": "6 F at 2.25 Å [CaF₆ octahedron]", "Hg": "6 F at 2.31 Å [HgF₆ octahedron]", "F1": "2 Ca at 2.25 Å (180° apart) and 4 Cs (2 at 3.21 and 2 at 3.25 Å)", "F2": "1 Ca at 2.25 Å, 1 Hg at 2.31 Å and 4 Cs (1 at 3.19, 1 at 3.20 and 2 at 3.21 Å)"}, "shortest_distances_of_other_pairs_Å": {"Cs–Hg": 3.92, "Cs–Ca": 3.92}, "lowest_mixture_of_other_formulas": [{"formula": "CsCaF3", "space_group": "Pm-3m", "share_of_atoms": 0.5, "formation_energy_eV_per_atom": -3.74, "structure_is_from": "the Materials Project"}, {"formula": "Cs3CaHg2F9", "space_group": "P-3m1", "share_of_atoms": 0.5, "formation_energy_eV_per_atom": -2.715, "structure_is_from": "Alexandria"}], "energy_above_that_mixture_meV_per_atom": 1}, "structure": {"cell": {"a": 6.417, "c": 7.868}, "sites": [["Cs", "1a", 0, 0, 0], ["Cs", "2d", "1/3", "2/3", 0.3387], ["Ca", "2d", "1/3", "2/3", 0.8386], ["Hg", "1b", 0, 0, 0.5], ["F", "3e", 0.5, 0, 0], ["F", "6i", 0.1693, 0.8307, 0.6706]], "relaxed_in": "r²SCAN", "before_relaxation": {"source": "a calculated one from the Alexandria database", "space_group": "P-3m1", "cell": {"a": 6.513, "c": 7.989}, "sites": [["Cs", "1a", 0, 0, 0], ["Cs", "2d", "1/3", "2/3", 0.3389], ["Ca", "2d", "1/3", "2/3", 0.8395], ["Hg", "1b", 0, 0, 0.5], ["F", "3e", 0.5, 0, 0], ["F", "6i", 0.1697, 0.8303, 0.6712]]}}, "notes_on_the_results": {"notes": ["Through its 6 F, Ca shares corners with 3 Ca (Ca–F–Ca 180°) and 3 Hg. Through its 6 F, Hg shares corners with 6 Ca. That count leaves out Cs.", "The relaxed crystal is itself among the listed phases, one from Alexandria.", "No moments survive from a start with parallel spins.", "The band gap is indirect, from A to Γ. The least direct gap lies at Γ."]}, "run_times": {"relaxation_and_ground_state": ["The learned potential PET-MAD, first guess at the structure, which DFT may not use (15 atoms): 11 s on 4 vCPUs (AMD EPYC).", "r²SCAN single point, 3 runs (15 atoms): from 9 s (18 k-points) to 16 s (144 k-points) on 4 vCPUs (Intel Xeon), summing to 40 s.", "r²SCAN relaxation (15 atoms, 36 k-points, 5 steps): 15 s on 4 vCPUs (Intel Xeon).", "r²SCAN single point with band energies (15 atoms, 36 k-points, bands at 58 k-points): 10 s on 16 vCPUs (Intel Xeon).", "r²SCAN single point with band energies (15 atoms, 36 k-points, bands at 43 k-points): 20 s on 4 vCPUs (Intel Xeon).", "r²SCAN+SOC single point with band energies, 2 runs (15 atoms, 18 k-points): 6 s (bands at 10 k-points) and 9 s (with a search for the band edges over many further k-points) on 16 vCPUs (Intel Xeon).", "Together these used 12 vCPU-minutes."]}}